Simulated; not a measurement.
{"title": "A matched pair for the selective deposition of Ru: Ru(EtCp)₂, with BuSH as the inhibitor, on Ru(0001) and on ZnO", "precursor": "Ru(EtCp)₂ [bis(ethylcyclopentadienyl)ruthenium]", "inhibitor": "BuSH [butanethiol]", "co-reactant": "H₂ [hydrogen]", "series": ["Selective deposition: Ru(EtCp)₂ [bis(ethylcyclopentadienyl)ruthenium], after BuSH [butanethiol], on two surfaces. The first is bare Ru(0001), and the second is each member in turn"], "method": "Plane-wave PAW DFT, on periodic slabs. Learned potentials quenched any glass and proposed the poses and paths, and r²SCAN+rVV10 refined the lowest, so it gives the structures, bond lengths and charges. The other functionals' energies are single points on those structures, with hybrids only where the slab has a gap. A lower pose or path may exist, and only a few sorts of first reaction were searched. On a layer those were up to three sorts at what is left of the surface, and one attack on the inhibitor.", "known_errors": "Such calculations failed our test of whether they predict a measured selectivity. A kinetic rule, which we fixed beforehand, turned their energies into a call of growth on one surface, on the other, or with no selectivity. It was right for 22 of 50 published cases (44%), where always saying “no selectivity” is right for 25. Of the 25 selective cases it got 6 and had 3 backwards, and it called 9 of the other 25 selective. Where all the functionals agreed it was right for 19 of 38. On 24 further cases it got 11, as does that same guess. This tests the slabs, the energies and that rule together, and says nothing of any one energy's accuracy. The simpler comparisons of rates that are given here weren't tested themselves, and neither they nor the methods' agreement should be read as a forecast of whether or where a film grows. Each surface is one small, ideal patch, which is taken to stay as it is. A rate is that of the most reactive site that was found, however scarce, so a face with few such sites can seem as reactive as one with many. Steps, grain boundaries, dirt, later reactions, the precursor's decomposition in the gas and the growth of nuclei are left out, so a ratio of first steps' rates isn't a film's selectivity. This method's transition states missed our check against measurements: r²SCAN+rVV10 put 18 of 19, mostly of small molecules on silicon and metals, lower against the gas than experiments do, and was off by 0.38 eV on average (76% of their mean size, or 3.7 decades in a rate at 250 °C), and rev-vdW-DF2 by 0.30 eV (59%). A second check judged r²SCAN+rVV10's mean errors by pass marks that we fixed beforehand. Its measurements are mostly of small molecules, and its desorptions mostly of weakly bound ones, near 200 K. The 55 free-energy barriers to desorption from metals were 22% off, mostly too high, which passes, but is no better than guessing one value for all (rev-vdW-DF2 was 30% off, mostly too low, and misses). Without Au and Ag r²SCAN+rVV10's error is 32%, which would miss. The 31 on bare oxides and graphite were 18% off, which passes (rev-vdW-DF2 was 29% off, and misses). The 20 prefactors of desorption were 1.5 decades off, mostly too high, which only just passes, but is no better than guessing one value for all. The 16 free-energy barriers to a first reaction on metals were 26% off, mostly too low, which misses (rev-vdW-DF2 was 26% off, mostly too low, and misses). The 14 free-energy barriers to a layer's decomposition on metals were 51% off, mostly too high, which misses, and is no better than guessing one value for all (rev-vdW-DF2 was 50% off, and misses). The worst was four times too high, in a perfect layer that left its fragments no free site, and 3 more layers gave no value. The 10 chances that a precursor reacts at a collision were 4.2 decades off, too high in 8, which misses, and is no better than guessing one value for all (rev-vdW-DF2 was 4.0 decades off, too high in 8, and misses). About half of those references are our estimates from the dose that saturates a face, whereas the calculation is for its best site. The 12 chances that H₂ or CH₄ reacts at a collision with a metal were 1.6 decades off, too high in 12, which passes (rev-vdW-DF2 was 1.0 decades off, too high in 10, and passes). The 43 full layers' densities were 27% off, which misses. On metals the outcome was right for 42 of 43 molecules that react on heating, and 18 of 27 that leave whole, which misses. Another 5 of its slowest cases hadn't ended. No rate was checked for a precursor of Mo, Ru or Hf, on a native oxide, or for any precursor on a layer.", "definitions": "Energies are electronic ones, in eV, with no zero-point term. A binding energy, a top and a reaction energy count from the surface and the molecule apart, and are negative where they lie lower. A reaction's top is its highest saddle, or what stands in for one, and its products may lie higher still. Its barrier is that top above the whole molecule's bound state, as it's given. No barrier was searched between that state and the gas or a path's start, so the desorption barrier is taken as the binding's size. A reaction's values are those of the site where its path was followed, and its product may lie lower at another. A table of the fastest reaction's rates takes each method's own fastest at each temperature. But on a layer each reaction's way in from the gas was followed too, and gives the top where it's the harder step. A layer's loss counts from the intact layer, with any co-reactant apart. It's that of one of the better-held molecules, so a weaker one may go sooner, and the last ones later. A method that has no value for it is given r²SCAN+rVV10's in the fates. Those and the uptakes are a freshly dosed layer's, before any co-reactant. A star marks what is bound to the surface, and ·H a molecule or ligand that has taken up a hydrogen.", "rates": {"about": "Rates are by transition-state theory, from each named method's energies on r²SCAN+rVV10's structures, with a value for each temperature. The spread is the range of the methods' logarithms. rev-vdW-DF2 and optB88-vdW are close kin, so their agreement shows little. Gases are ideal, with their translation, rigid rotation, symmetry number and spin. Calculated vibrations are r²SCAN+rVV10's harmonic ones, of the whole molecule and of the surface's light atoms that it engages. A small imaginary one counts as real, and any under 50 cm⁻¹ is raised to that. Estimated vibrations come from a rule of ours, which turns a gas's rigid motions into soft vibrations and is fitted to calculated ones, so their prefactors are only typical ones. On 919 calculated states, most of them outside that fit, it misses the free energy's thermal part by 12% on average (about 13-fold in a rate at 280 °C), and by far more with bulky ligands, so it's shifted to match a like calculated state where there is one. For a bulky precursor that is bonded or reacting on an insulator's layer, that shift instead comes from fits of ours to how tightly its structure is held, made on about 4,000 calculated states. With each face left out in turn, they miss those states' thermal part by 5% on average (about threefold in a rate at 250 °C). They're less sure in the most crowded states, and at a top that is no saddle. On a conductor's layer the same fits are used, and are less sure, since they were made on insulators. They're corrected there by half of their mean miss on the clean face, for that precursor or else for others. Every site is taken to cover 0.2 nm², to match the calculated one, to ignore its neighbours and to trap each molecule that strikes it while it's empty. Desorption follows from that by detailed balance. “At once” marks a constant over kT/h, about 10¹³ s⁻¹, where this theory fails and no spread is given. A reaction's rate is how fast an unreacted site is converted for good, if that were its only reaction. A product can fall back until its by-product leaves, or until a further step uses it up, which is assumed to take a second. Only the time that a site spends unreacted is counted, so a rate can exceed that step's. A reaction with no barrier, whose product lies below the bound molecule, is taken straight from the gas, with no wait as that molecule, so its rate is an upper limit. A layer's group that leaves as a molecule counts as lost only once it's in the gas. An H atom that splits off an arriving molecule on a metal is assumed not to return. The rate includes the wait for a molecule, so it can't exceed the collisions, and methods that all reach that limit may still differ on the barrier. Tunnelling, other conformers and a weakly bound molecule's free gliding are left out, so the spread isn't the whole error. These are single steps on an ideal face, and not rates of growth.", "celsius": [150, 250, 350], "pressures_Pa": {"precursor": 10, "inhibitor": 100, "co-reactant": 100}}, "surfaces": {"Ru(0001)": {"is": "bare Ru(0001)", "work_function_eV": {"r²SCAN+rVV10": 5.15}}, "ZnO": {"is": "hydroxylated wurtzite ZnO(0001), with 5.6 bridging OH per nm²", "note": "The slab is undoped, so the field of the crystal's spontaneous polarisation isn't screened by carriers.", "slab's_band_edges_from_the_vacuum_eV": {"r²SCAN+rVV10": {"highest_filled": -4.23, "lowest_empty": -2.67}, "HSE06-D3(BJ)": {"highest_filled": -4.99, "lowest_empty": -2.13}}}}, "precursor_on_the_clean_surfaces": {"Ru(0001)": {"cell": "1.01 nm², 64 atoms before the gas, 3×3 k-points and 510 eV", "doubts": ["Some of these results are doubtful; see the notes after them."], "whole_molecule": {"held_by": "3 bonds between its Ru and the face's Ru and 5 bonds between its C and the face's Ru", "shortest_distances_Å": {"its Ru to the face's Ru": 2.56, "its C to the face's Ru": 2.14}, "its_most_stretched_bond": "Ru–C, by 114%", "bader_charge_of_the_bound_molecule_e": -0.38, "binding_energy_eV": {"r²SCAN+rVV10": -3.15, "rev-vdW-DF2": -2.7, "optB88-vdW": -2.62, "spread": "0.53 eV (17%)"}, "vibrations": "calculated", "desorption": {"log10_prefactor_per_second_at_250_C": 18.1, "log10_rate_constant_per_second": {"r²SCAN+rVV10": [-20.3, -13.0, -8.0], "rev-vdW-DF2": [-15.0, -8.6, -4.3], "optB88-vdW": [-14.0, -7.9, -3.7], "spread": [6.3, 5.1, 4.3]}}}, "fastest_reaction_by_r²SCAN+rVV10_at_250_C": {"equation": "Ru(EtCp)₂ → C₁₄H₁₇Ru* + H*, by C–H scission", "doubts": ["Its top is the highest structure on the lowest way through all that DFT's search calculated, and may be no true saddle.", "Some of these results are doubtful; see the notes after them."], "sort": "scission of one of its C–H bonds", "lengths_at_its_top_Å": {"C–H, parting": 1.44}, "bader_charge_of_the_gas's_atoms_at_its_end_e": -0.59, "reaction_energy_eV": {"r²SCAN+rVV10": -3.94, "rev-vdW-DF2": -3.44, "optB88-vdW": -3.31, "spread": "0.63 eV (16%)"}, "vibrations": "calculated", "log10_prefactor_per_second_at_250_C": 13.0, "notes_on_the_results": {"doubts": ["An approximate top stands in for its transition state, so its rate is rough.", "On its path the molecule comes near its periodic image, so the values include that contact."]}}, "other_reactions": [{"equation": "Ru(EtCp)₂ → Ru(EtCp)* + EtCp*", "no_result": "DFT followed it, but its top, its product or its rate was unsound, so its values are left out. As calculated it wasn't clearly faster than those that are given, though it might be."}], "notes_on_the_results": {"doubts": ["The bound molecule comes within 2.3 Å of its periodic image, so its energy includes that contact.", "The bound molecule has a bond far longer than in the gas (Ru–C, by 114%), so it's only loosely called whole. Its binding, and the barriers that count from it, are those of a molecule that has already opened or partly come apart."]}}, "ZnO": {"cell": "1.08 nm², 114 atoms before the gas, 1×1 k-points and 540 eV", "whole_molecule": {"held_by": "no bond or hydrogen bond, going by distances", "shortest_distances_Å": {"its H to the face's Zn": 2.54}, "bader_charge_of_the_bound_molecule_e": -0.03, "binding_energy_eV": {"r²SCAN+rVV10": -1.16, "rev-vdW-DF2": -0.85, "optB88-vdW": -1.2, "HSE06-D3(BJ)": -1.17, "ωB97M-V": -1.19, "spread": "0.35 eV (30%)"}, "vibrations": "calculated", "desorption": {"log10_prefactor_per_second_at_250_C": 17.7, "log10_rate_constant_per_second": {"r²SCAN+rVV10": [5.0, 7.5, 9.1], "rev-vdW-DF2": [8.7, 10.4, 11.6], "optB88-vdW": [4.6, 7.1, 8.8], "HSE06-D3(BJ)": [5.0, 7.4, 9.0], "ωB97M-V": [4.6, 7.2, 8.8], "spread": [4.1, 3.3, 2.8]}}}, "fastest_reaction_by_r²SCAN+rVV10_at_250_C": {"equation": "Ru(EtCp)₂ → Ru(EtCp)* + EtCp*", "doubts": ["Some of these results are doubtful; see the notes after them."], "sort": "scission of its Ru–EtCp bond", "lengths_at_its_top_Å": {"Ru–C, parting": 3.19, "Ru–O, forming": 2.13, "C–Zn, forming": 3.19}, "bader_charge_of_the_gas's_atoms_at_its_end_e": 0.07, "reaction_energy_eV": {"r²SCAN+rVV10": -0.74, "rev-vdW-DF2": -0.47, "optB88-vdW": -0.87, "HSE06-D3(BJ)": -0.83, "spread": "0.40 eV (54%)"}, "vibrations": "calculated", "log10_prefactor_per_second_at_250_C": 13.0, "notes_on_the_results": {"doubts": ["By r²SCAN+rVV10 at 250 °C its product mostly falls back, so its rate rests on the assumed further step, and would be higher if that is quicker.", "One of its bonds parts where no saddle was located, so its saddle is that of another stage.", "On its path the molecule comes near its periodic image, so the values include that contact."]}}, "other_reactions": [{"equation": "O–H* + Ru(EtCp)₂ → O–Ru(EtCp)* + EtCpH", "doubts": ["Some of these results are doubtful; see the notes after them."], "r²SCAN+rVV10": {"reaction_energy_with_the_by_product_in_the_gas_eV": 1.4}, "notes_on_the_results": {"doubts": ["A stretch of its way has no located saddle, and a higher one may lie there."]}}]}}, "inhibitor_on_the_clean_surfaces": {"Ru(0001)": {"cell": "1.01 nm², 64 atoms before the gas, 3×3 k-points and 510 eV", "whole_molecule": {"held_by": "2 bonds between its S and the face's Ru", "shortest_distances_Å": {"its S to the face's Ru": 2.3}, "bader_charge_of_the_bound_molecule_e": -0.01, "binding_energy_eV": {"r²SCAN+rVV10": -2.08, "rev-vdW-DF2": -1.77, "optB88-vdW": -1.71, "spread": "0.37 eV (18%)"}, "vibrations": "calculated", "desorption": {"log10_prefactor_per_second_at_250_C": 18.3, "log10_rate_constant_per_second": {"r²SCAN+rVV10": [-5.8, -1.2, 1.9], "rev-vdW-DF2": [-2.1, 1.8, 4.5], "optB88-vdW": [-1.4, 2.4, 4.9], "spread": [4.4, 3.6, 3.0]}}}, "fastest_reaction_by_r²SCAN+rVV10_at_250_C": {"equation": "BuSH → SBu* + H*, by S–H scission", "sort": "scission of its S–H bond", "lengths_at_its_top_Å": {"S–H, parting": 1.4}, "bader_charge_of_the_gas's_atoms_at_its_end_e": -0.54, "reaction_energy_eV": {"r²SCAN+rVV10": -3.55, "rev-vdW-DF2": -3.14, "optB88-vdW": -3.02, "spread": "0.53 eV (15%)"}, "vibrations": "calculated", "log10_prefactor_per_second_at_250_C": 12.3}, "other_reactions": [{"equation": "BuSH → C₄H₉S* + H*, by C–H scission", "doubts": ["Some of these results are doubtful; see the notes after them."], "r²SCAN+rVV10": {"reaction_energy_eV": -2.51}, "notes_on_the_results": {"doubts": ["Its reaction energy is that of a lower form of the product, to which no way was calculated."]}}]}, "ZnO": {"cell": "1.08 nm², 114 atoms before the gas, 1×1 k-points and 540 eV", "doubts": ["Some of these results are doubtful; see the notes after them."], "whole_molecule": {"held_by": "1 bond between its S and the face's Zn", "shortest_distances_Å": {"its S to the face's Zn": 2.54}, "bader_charge_of_the_bound_molecule_e": 0.05, "binding_energy_eV": {"r²SCAN+rVV10": -0.95, "rev-vdW-DF2": -0.64, "optB88-vdW": -0.86, "HSE06-D3(BJ)": -0.9, "ωB97M-V": -0.86, "spread": "0.31 eV (33%)"}, "vibrations": "calculated", "desorption": {"log10_prefactor_per_second_at_250_C": 17.3, "log10_rate_constant_per_second": {"r²SCAN+rVV10": [7.1, 9.1, 10.4], "rev-vdW-DF2": [10.8, 12.1, 12.9], "optB88-vdW": [8.3, 10.0, 11.2], "HSE06-D3(BJ)": [7.7, 9.6, 10.8], "ωB97M-V": [8.2, 10.0, 11.1], "spread": [3.7, 3.0, 2.5]}}}, "fastest_reaction_by_r²SCAN+rVV10_at_250_C": {"equation": "OH* + BuSH → SBu* + H₂O", "doubts": ["Some of these results are doubtful; see the notes after them."], "sort": "condensation of its S–H with the face's O–H group", "reaction_energy_with_the_by_product_in_the_gas_eV": {"r²SCAN+rVV10": -0.77, "rev-vdW-DF2": -0.61, "optB88-vdW": -0.72, "HSE06-D3(BJ)": -0.95, "ωB97M-V": -0.75, "spread": "0.34 eV (44%)"}, "the_same_with_the_product_settled_to_a_lower_form_which_the_rates_do_not_use_eV": {"r²SCAN+rVV10": -0.98, "rev-vdW-DF2": -0.83, "optB88-vdW": -0.94, "HSE06-D3(BJ)": -1.18, "ωB97M-V": -0.95, "spread": "0.35 eV (36%)"}, "desorption_barrier_of_the_by_product_eV": {"r²SCAN+rVV10": 1.27, "rev-vdW-DF2": 1.18, "optB88-vdW": 1.22, "HSE06-D3(BJ)": 1.24, "ωB97M-V": 1.18, "spread": "0.09 eV (7%)"}, "vibrations": "calculated and estimated", "notes_on_the_results": {"doubts": ["No barrier was found on the path to its product, so its rate is an upper limit."]}}, "other_reactions": [{"equation": "BuSH → SBu* + H*, by S–H scission", "r²SCAN+rVV10": {"reaction_energy_eV": -2.05}, "notes_on_the_results": {"doubts": ["No barrier was found."]}}], "notes_on_the_results": {"doubts": ["The face has rearranged under the bound molecule, in that 4 of its Zn–O bonds parted. The binding includes that, and no barrier to it was searched for."]}}}, "inhibitor_layers": {"Ru(0001)": {"form": "a layer of C₄H₉S from BuSH, held by S–Ru bonds (BuSH → C₄H₉S* + ½ H₂)", "molecules_in_the_cell": 9, "molecules_per_nm2": 5.7, "height_Å": 7.7, "bonds_to_the_face": {"S–Ru": {"for_each_molecule": 2.8, "mean_Å": 2.37}}, "share_of_the_face_hidden_from_above": 0.99, "widest_opening_from_above_Å": 0.2, "widest_opening_with_one_missing_Å": 2.3, "loss_by_heat": {"equation": "C₄H₉S* → C₄H₉* + S*", "doubts": ["Some of these results are doubtful; see the notes after them."], "reaction_energy_eV": {"r²SCAN+rVV10": 0.16, "rev-vdW-DF2": 0.11, "optB88-vdW": 0.09, "spread": "0.07 eV (44%)"}, "vibrations": "calculated and estimated", "log10_rate_of_crossing_its_top_per_molecule_per_second": {"r²SCAN+rVV10": [4.7, 6.3, 7.4], "rev-vdW-DF2": [5.4, 6.8, 7.8], "optB88-vdW": [5.0, 6.5, 7.6], "spread": [0.7, 0.5, 0.4]}, "notes_on_the_results": {"doubts": ["By r²SCAN+rVV10 at 250 °C its product mostly falls back, so its rate of crossing is an upper limit on its decomposing by this path.", "In C₄H₉S* → C₄H₉* + S* nothing was followed to the gas. Its products were reached by no joined path, and may still lie far above their lowest places. So the molecule may decompose nearly as fast as it crosses that top.", "Its reaction energy is that of a lower form of the product, to which no way was calculated.", "The layer is crowded, in that its weakest molecule gains 1.0 eV less than a lone one in r²SCAN+rVV10. Any one molecule's loss can relieve that, so a fast loss may only thin the layer.", "Some states of C₄H₉S* → C₄H₈ + SH* were found at another of the layer's molecules than its first path, so the atoms that are listed for those may be a bystander's."]}}, "loss_by_H₂": {"equation": "C₄H₉S* + H₂ → BuSH + H*", "doubts": ["Some of these results are doubtful; see the notes after them."], "note": "In r²SCAN+rVV10 its top is crossed far faster than this, and the rate is set by the escape of what leaves.", "reaction_energy_with_the_by_product_adsorbed_eV": {"r²SCAN+rVV10": 0.46, "rev-vdW-DF2": 0.58, "optB88-vdW": 0.65, "spread": "0.19 eV (41%)"}, "reaction_energy_with_the_by_product_in_the_gas_eV": {"r²SCAN+rVV10": 1.57, "rev-vdW-DF2": 1.49, "optB88-vdW": 1.74, "spread": "0.25 eV (16%)"}, "vibrations": "calculated", "log10_rate_per_molecule_per_second": {"r²SCAN+rVV10": [-9.5, -5.2, -2.9], "rev-vdW-DF2": [-7.8, -4.5, -2.4], "optB88-vdW": [-10.8, -6.9, -4.3], "spread": [3.0, 2.4, 1.9]}, "notes_on_the_results": {"doubts": ["Another proposed path, which might be lower, came to nothing in DFT.", "A stretch of its way has no located saddle, and a higher one may lie there.", "Its saddle is very loose, or another motion's.", "This is of H₂'s binding. No bound state of the whole molecule was found.", "The layer is crowded, in that its weakest molecule gains 1.0 eV less than a lone one in r²SCAN+rVV10. Any one molecule's loss can relieve that, so a fast loss may only thin the layer."]}}}, "ZnO": {"form": "a layer of C₄H₉S from BuSH, held by S–Zn bonds, in place of some of the face's OH (BuSH + OH* → C₄H₉S* + H₂O)", "molecules_in_the_cell": 8, "molecules_per_nm2": 5.5, "height_Å": 6.4, "bonds_to_the_face": {"S–Zn": {"for_each_molecule": 2.0, "mean_Å": 2.4}}, "share_of_the_face_hidden_from_above": 0.99, "widest_opening_from_above_Å": 0.4, "widest_opening_with_one_missing_Å": 2.3, "loss_by_heat": {"equation": "C₄H₉S* → C₄H₈ + SH*", "reaction_energy_with_the_by_product_in_the_gas_eV": {"r²SCAN+rVV10": 1.39, "rev-vdW-DF2": 1.3, "optB88-vdW": 1.49, "HSE06-D3(BJ)": 1.44, "ωB97M-V": 1.44, "spread": "0.19 eV (14%)"}, "vibrations": "calculated", "log10_rate_per_molecule_per_second": {"r²SCAN+rVV10": [-17.6, -11.6, -7.4], "rev-vdW-DF2": [-16.5, -10.7, -6.7], "optB88-vdW": [-16.9, -11.0, -6.9], "HSE06-D3(BJ)": [-19.1, -12.8, -8.5], "ωB97M-V": [-20.3, -13.7, -9.2], "spread": [3.8, 3.0, 2.5]}}}}, "precursor_on_a_full_layer": {"Ru(0001)": {"note": "These take the layer as given, though r²SCAN+rVV10 doesn't show it to stay at 150 or 250 or 350 °C.", "not_searched": ["The clean face's reaction Ru(EtCp)₂ → Ru(EtCp)* + EtCp* wasn't searched here."], "whole_molecule": {"held_by": "no bond or hydrogen bond, going by distances", "shortest_distances_Å": {"its H to an inhibitor's H": 2.16}, "height_of_its_Ru_above_the_undisturbed_layer's_highest_heavy_atom_Å": 3.6, "bader_charge_of_the_bound_molecule_e": 0.01, "binding_energy_eV": {"r²SCAN+rVV10": -0.57, "rev-vdW-DF2": -0.49, "optB88-vdW": -0.75, "spread": "0.26 eV (46%)"}, "vibrations": "estimated", "desorption": {"log10_rate_constant_per_second": {"r²SCAN+rVV10": [12.7, "at once", "at once"], "rev-vdW-DF2": ["at once", "at once", "at once"], "optB88-vdW": [10.7, 12.1, 13.1]}}}}, "ZnO": {"cell": "1.44 nm², with 248 atoms in the slab and its layer, 1×1 k-points and a cutoff of 540 eV", "not_searched": ["The layer leaves no site for exchange of its EtCp with the face's O–H."], "whole_molecule": {"held_by": "no bond or hydrogen bond, going by distances", "shortest_distances_Å": {"its H to an inhibitor's H": 2.11}, "height_of_its_Ru_above_the_undisturbed_layer's_highest_heavy_atom_Å": 4.2, "bader_charge_of_the_bound_molecule_e": 0.0, "binding_energy_eV": {"r²SCAN+rVV10": -0.49, "rev-vdW-DF2": -0.42, "optB88-vdW": -0.66, "HSE06-D3(BJ)": -0.49, "spread": "0.24 eV (49%)"}, "vibrations": "estimated", "desorption": {"log10_rate_constant_per_second": {"r²SCAN+rVV10": ["at once", "at once", "at once"], "rev-vdW-DF2": ["at once", "at once", "at once"], "optB88-vdW": [11.7, 13.0, "at once"], "HSE06-D3(BJ)": ["at once", "at once", "at once"]}}}}}, "precursor_on_a_layer_with_one_molecule_missing": {"ZnO": {"cell": "1.44 nm², with 236 atoms in the slab and its layer, 1×1 k-points and a cutoff of 540 eV", "not_searched": ["The products of scission of its Ru–EtCp bond didn't keep their bonds as DFT relaxed them."], "whole_molecule": {"held_by": "no bond or hydrogen bond, going by distances", "shortest_distances_Å": {"its Ru to an inhibitor's H": 3.07}, "height_of_its_Ru_above_the_undisturbed_layer's_highest_heavy_atom_Å": 2.5, "bader_charge_of_the_bound_molecule_e": 0.02, "binding_energy_eV": {"r²SCAN+rVV10": -0.59, "rev-vdW-DF2": -0.51, "optB88-vdW": -0.77, "HSE06-D3(BJ)": -0.56, "spread": "0.26 eV (44%)"}, "vibrations": "estimated", "desorption": {"log10_rate_constant_per_second": {"r²SCAN+rVV10": [12.5, "at once", "at once"], "rev-vdW-DF2": ["at once", "at once", "at once"], "optB88-vdW": [10.4, 11.9, 12.9], "HSE06-D3(BJ)": [12.8, "at once", "at once"]}}}}}, "comparison": {"about": "These are calculated steps on ideal slabs, and no forecast of whether or where a film grows, even where the methods agree. A rule that we built on such steps called 22 of 50 published cases of selective deposition rightly (44%), where always saying “no selectivity” gets 25. What follows comes from the same states as the rates above. The precursor's uptake is how often an empty site gains it for at least a second. Where the bound molecule stays that long, every collision is assumed to count, less any that a calculated saddle before that state turns back. Otherwise it's the collisions times the chance of its likeliest reaction that leaves its central atom there. It has a range where a product can fall back or carry that atom off, or where the whole molecule, if it ignored its neighbours, would fill most sites but leaves within a second, as the further step that uses that state up takes a second or no time. Where r²SCAN+rVV10 has a by-product leave within that second, its calculated exit is the further step, and gives no range. By our own criterion the inhibitor stays where a lone molecule takes the layer's form within 100 s at 100 Pa, and then can't return to the gas within a second. A form that loses an H to a metal, or an acidic one to a bare metallic nitride's N or a metal's adsorbed O (whose hop to the metal is assumed), stays instead unless it's over 0.2 eV uphill in free energy, with that H adsorbed or gone as H₂ at 0.1 Pa, and always where we lack the H's energy. The layer is then taken to be complete, unless heat removes one of its molecules, or takes one over the top of a scission on a metal (other than a β hydrogen's), within a second, which may only thin it, and the precursor then has no rate. Nor has it where a form that wouldn't last crosses such a top, or loses one of two fragments other than H, sooner than it returns to the gas. Otherwise, where no form stays the surface is taken to be clean, though a few molecules may still break there, and where only another form does, whose layer wasn't calculated, the precursor has no rate. A layer is full by our own cut-off on what a further molecule gains, and a missing molecule's site is as it was before the inhibitor came. Further bonds, cross-links and reactions of a molecule's leftover ligands are left out, and only a few sorts of loss were searched. A form that has given off a by-product is assumed not to return, though on a hydroxylated oxide it might, by taking a neighbouring OH's proton.", "the_inhibitor's_fate": {"Ru(0001)": {"r²SCAN+rVV10": ["thins or decomposes", "thins or decomposes", "thins or decomposes"], "rev-vdW-DF2": ["thins or decomposes", "thins or decomposes", "thins or decomposes"], "optB88-vdW": ["thins or decomposes", "thins or decomposes", "thins or decomposes"]}, "ZnO": {"r²SCAN+rVV10": ["stays", "stays", "stays"], "rev-vdW-DF2": ["stays", "stays", "stays"], "optB88-vdW": ["stays", "stays", "stays"], "HSE06-D3(BJ)": ["stays", "stays", "stays"], "ωB97M-V": ["stays", "stays", "stays"]}}, "log10_of_the_precursor's_uptake_on_Ru(0001)_over_that_on_ZnO": {"without the inhibitor": {"r²SCAN+rVV10": [10.4, "9.2 to 11.3", "8.5 to 11.3"], "rev-vdW-DF2": [14.5, "12.6 to 13.9", "11.3 to 13.1"], "optB88-vdW": [9.2, "8.4 to 10.0", "7.7 to 9.7"], "spread": [5.3, 4.2, 3.6]}}, "at_250_C": {"the inhibitor": "By r²SCAN+rVV10, on Ru(0001) the inhibitor thins or decomposes, and on ZnO it stays. On Ru(0001) heat breaks up a better-held molecule of the layer in very roughly 10^-6 s (C₄H₉S* → C₄H₉* + S*, +0.2 eV), though its fragments may rejoin. What that leaves can differ from the calculated gap. On ZnO no rate is given for the layer's loss by H₂.", "without the inhibitor": "By r²SCAN+rVV10, on Ru(0001) the precursor binds by 3.2 eV and stays, and is assumed to be taken up at every collision, which is an upper limit, as any barrier on its way in is left out. On Ru(0001) its bound state already has a bond far longer than in the gas, and so is partly reacted. On ZnO the precursor is taken up by reacting (Ru(EtCp)₂ → Ru(EtCp)* + EtCp*), at about 10^-7 s⁻¹, or at about 10^-5 s⁻¹ if that product, which can fall back, is used up at once. On ZnO part of that reaction's way has no calculated top, so the rate may be too high. Its calculated uptake is at least tenfold faster on Ru(0001) by all 3 methods."}}, "run_times": {"about": "Measured hours of all the calculations that this pair draws on, most of which other records share. A card is a GPU.", "programs": ["dft", "dft", "PET-MAD-S 1.6.0", "dft-python", "simple-dftd3 1.7"], "r²SCAN+rVV10": {"core_hours": 2791.74, "card_hours": 0.26}, "rev-vdW-DF2": {"core_hours": 241.72}, "optB88-vdW": {"core_hours": 284.7}, "HSE06-D3(BJ)": {"core_hours": 96.19, "card_hours": 0.01}, "ωB97M-V": {"core_hours": 83.4, "card_hours": 0.01}, "searches, and other runs": {"core_hours": 1283.54, "card_hours": 0.41}}}